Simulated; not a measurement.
{"formula": "Sc6Ru5Ag", "space_group": "Immm", "property": "optical response and colour of a metal", "method": {"name": "r²SCAN", "program": "dft", "known_error": "In our tests on 21 metals, its reflectance near 633 nm missed the measured one by 4 percentage points in the median, but by 19 to 28 in copper, TiN and AuAl₂, and in an earlier test by 38 in VN."}, "notes": ["The spectrum is that of independent particles, without local fields or spin–orbit coupling. The free electrons' damping isn't calculated, but taken as 0.1 eV. The transitions between bands are smeared by 0.1 eV, and their lifetimes, which would smooth peaks and dips, are left out.", "A reflectance is a flat surface's at normal incidence, and the colour is that of its mirror reflection in daylight. They and ε are means over polarisations. The film is free-standing and has that mean ε, and the sunlight is AM1.5G. The sphere is far smaller than the wavelength, and a value for a range is a mean over photon energy. The dip is the lowest clear local minimum from 390 to 750 nm, and its place is only rough.", "The lowest plasmon is taken as the first energy at which ε₁ rises through zero with an ε₂ under 2, or under 5 if that zero is sharp. The strongest peak of energy loss can lie far higher. Over 8 eV ε₁ often grazes zero, so the plasmon can be many eV wide, and another zero could have counted. Its energy hasn't been tested against measurement."], "values": {"unscreened_plasma_energy_of_free_electrons_eV": 5.25, "least_unscreened_plasma_energy_over_polarisations_eV": 5.1, "polarisation_of_plasmon_and_onset": "none, as they are those of the mean ε", "lowest_plasmon_eV": 10.89, "interband_onset_eV": null, "reflectance_percent": {"450 nm": 39, "550 nm": 45, "633 nm": 47, "650 nm": 47}, "permittivity_at_633_nm": {"ε1": 0.79, "ε2": 14}, "dip_in_reflectance": {"wavelength_nm": 460, "reflectance_percent": 39}, "interband_ε2": {"0.5 eV": 54, "0.75 eV": 28, "1 eV": 24, "1.25 eV": 18, "1.5 eV": 14, "2 eV": 14, "3 eV": 14, "5 eV": 12}, "colour_CIELAB": {"L*": 73, "a*": 1, "b*": 6, "C*": 7}, "sunlight_absorbed_by_an_opaque_piece_percent": 42, "daylight_through_a_10_nm_film_percent": 33, "width_of_hyperbolic_range_eV": 0.0, "absorption_of_a_small_sphere_in_water_um2_per_um3": {"400 to 700 nm": 15, "700 to 1350 nm": 7.4}, "mean_interband_ε2_from_800_to_2500_nm": 25}, "structure": {"cell": {"a": 4.56, "b": 6.484, "c": 13.59}, "sites": [["Sc", "4g", 0, 0.2352, 0], ["Sc", "8l", 0, 0.2577, 0.3282], ["Ru", "2b", 0, 0.5, 0.5], ["Ru", "4i", 0, 0, 0.1669], ["Ru", "4j", 0.5, 0, 0.3363], ["Ag", "2c", 0.5, 0.5, 0]], "relaxed_in": "r²SCAN", "starting_structure": "a calculated one from the Alexandria database"}, "ground_state": {"method": "r²SCAN", "program": "dft", "energy_above_hull_meV_per_atom": 0, "magnetic_order": "none"}, "notes_on_the_results": {"notes": ["The free electrons' plasma energy is 5.25 eV (5.2 along a, 5.4 along b and 5.1 along c). The mean ε₁ first rises through zero at 1.87 eV, but with an ε₂ of 14 that is too damped to count as a plasmon. The lowest zero that is sharp, or has little loss, is the plasmon at 10.89 eV.", "Up to 8 eV, the mean ε₂ of the transitions between bands has a local peak of 19 at 4.0 eV. It is already over 1 at 0.3 eV, the lowest energy that is looked at, so no onset is given. A clear window, in which it stays under 1 just above the plasmon, is looked for only where the plasmon lies under 5 eV.", "At 633 nm, depending on the polarisation, it reflects 45% along a, 50% along b and 46% along c, a contrast of 4 points by the unrounded values.", "Between 0.5 and 5 eV, a small sphere of it in water absorbs with its most prominent peak at 2.40 eV, where its cross-section for each volume is 18 μm² per μm³ and ε is 1.5 + 12i for the polarisation that absorbs most. By 5 eV that cross-section has risen further, to 43. The sphere's plasmon needs ε₁ near −3.5 and a small ε₂.", "From 1.97 eV to 2.11 eV, ε₁ is negative for one polarisation and positive for another, and that is the widest of several such stretches. But to count as hyperbolic it has to be larger in size than ε₂ in both, and no such range is 0.05 eV wide. Within that stretch it comes nearest at 2.04 eV, where ε is 1.4 + 14i along a, −0.19 + 15i along b and 1.6 + 15i along c."]}, "run_times": {"this_property": ["r²SCAN single point with independent-particle optics (12 atoms, 320 k-points, 160-point k-mesh for the optics, 199 bands, k·p interpolation between the k-points): 2.8 min on 4 vCPUs (AMD EPYC)."]}}